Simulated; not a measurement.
{"material": "TiRh₃ on 3C-SiC(001)", "family": "contacts to silicon carbide", "design": {"semiconductor": "3C-SiC", "face": "(001)", "contact": "TiRh3"}, "name": "TiRh₃ on 3C-SiC(001)", "semiconductor": "3C-SiC", "semiconductor_face": "(001)", "contact": "TiRh3", "contact_structure": "relaxed from COD 1537861", "contact_space_group": "Pm-3m", "spin": "none, so any magnetic order is left out", "terminating_element": null, "segregated_element": null, "method": "Periodic cells of alternating semiconductor and contact, each with two interfaces and its own orientation of the contact, which takes the strain. The learned potential PET-MAD chose each cell's endings and arrangement. Our DFT code then relaxed all but the semiconductor's middle in r²SCAN (PAW, 480 eV). A barrier joins r²SCAN's Fermi level to the bulk's HSE06 band edges through the electrostatic potential in that middle, with spin–orbit coupling in the valence edge. It and the interface energy are means of the cell's two interfaces. The interface energy is against the bulk semiconductor and the strained contact, whose strain energy is the learned potential's, at the chemical potentials given, which are in the middle of any range that is left free, and against the pure element for any added atoms. That with no reservoir has each cell at the potentials that favour it least, of those that the two crystals allow. A relaxation has settled once its forces are under 0.12 eV/Å and the next step promises under 0.03 eV, or once they are under 0.35 eV/Å and two steps have gained under 0.03 eV.", "check_against_measurements": {"summary": "This method failed its comparison with measurements on such contacts. Against 8 published barriers of cleanly laid or reacted contacts on bare 6H-SiC, it was 0.39 eV off (root mean square), and 0.18 eV too high on average. Seven more, on oxygen-covered 3C-SiC, were 0.71 eV too low. Over all 15, the difference between two contacts was 0.51 eV off, which is worse than the 0.41 eV of predicting none, and had the right sign in only 12 of 23 pairs that differ by 0.2 eV or more. Most compounds, and interface energies, are unchecked. The calculated gaps are 0.11 to 0.14 eV under the measured ones in Hara's thesis (Kyoto University). So these values are this method's, and aren't known to be a real contact's.", "properties": {}}, "notes": ["with one cell, the barrier is that of the arrangement found, and another search could give a different one", "every interface is clean and at 0 K; the search lets the outer 3 to 4 Å of each crystal mix, which for a reactive metal can take up most or all of the contact, as that may be only 11 Å thick", "the search is short and can miss the lowest arrangement, and the barriers have no image lowering or band bending", "the k-mesh is shifted to leave out the zone's centre, so states at a band's very edge aren't sampled; a negative barrier means that the Fermi level lies in the band, and its size is rough", "VASP supplied the band edges' small steps from the k-mesh to the true extrema, and the spin–orbit shift"], "electron_barrier_eV": 0.62, "hole_barrier_eV": 1.61, "hse06_band_gap_eV": 2.22, "interface_energy_J_per_m2": 1.49, "interface_energy_with_no_reservoir_J_per_m2": 2.11, "values_are": "means over the cells", "cells_without_a_result": 0, "barrier_standard_error_eV": 0.27, "barrier_standard_error_is": "from the 0.27 eV by which such a contact's cells usually scatter", "chemical_potentials_against_the_elements_eV": {"Si": -0.36, "C": -0.36, "Ti": -1.35, "Rh": -0.45}, "cells": [{"contact_face": "(100)", "contact_strains_percent": [1.9, 1.9], "area_angstrom2": 75.8, "formula": "C72Rh54Si81Ti16", "electron_barrier_eV": 0.62, "hole_barrier_eV": 1.61, "interface_energy_J_per_m2": 1.49, "k_mesh": [4, 4, 1], "largest_force_eV_per_angstrom": 0.207, "relaxation_settled": true, "thickest_mixed_layer_angstrom": 0.5, "contact_atoms": 70, "contact_atoms_over_3.6_angstrom_from_the_semiconductors": 44, "structure_from_the_learned_potential": {"lattice_angstrom": [[6.157, 6.157, 0.0], [-6.157, 6.157, 0.0], [2.172, 3.572, 34.884]], "species": ["Ti", "Ti", "Ti", "Ti", "Rh", "Rh", "Rh", "Rh", "Ti", "Rh", "Rh", "Rh", "Rh", "Rh", "Rh", "Rh", "Rh", "Rh", "Rh", "Rh", "Si", "Ti", "Si", "Si", "Si", "Si", "Si", "Si", "Si", "C", "C", "C", "C", "C", "C", "C", "C", "Si", "Si", "Si", "Si", "Si", "Si", "Si", "Si", "C", "C", "C", "C", "C", "C", "C", "C", "Si", "Si", "Si", "Si", "Si", "Si", "Si", "Si", "C", "C", "C", "C", "C", "C", "C", "C", "Si", "Si", "Si", "Si", "Si", "Si", "Si", "Si", "C", "C", "C", "C", "C", "C", "C", "C", "Si", "Si", "Si", "Si", "Si", "Si", "Si", "Si", "C", "C", "C", "C", "C", "C", "C", "C", "Si", "Si", "Si", "Si", "Si", "Si", "Si", "Si", "C", "C", "C", "C", "C", "C", "C", "C", "Si", "Si", "Si", "Si", "Si", "Si", "Si", "Si", "C", "C", "C", "C", "C", "C", "C", "C", "Si", "Si", "Si", "Si", "Si", "Si", "Si", "Si", "C", "C", "C", "C", "C", "C", "C", "C", "Si", "Si", "Si", "Si", "Si", "Si", "Si", "Si", "C", "C", "C", "C", "C", "C", "C", "C", "Si", "Si", "Si", "Si", "Si", "Si", "Si", "Si", "Rh", "Rh", "Rh", "Rh", "Rh", "Rh", "Rh", "Rh", "Rh", "Si", "Ti", "Rh", "Rh", "Rh", "Ti", "Ti", "Rh", "Rh", "Ti", "Ti", "Rh", "Rh", "Rh", "Rh", "Rh", "Rh", "Rh", "Rh", "Rh", "Rh", "Ti", "Ti", "Ti", "Ti", "Ti", "Rh", "Rh", "Rh", "Rh", "Rh", "Rh", "Rh", "Rh", "Rh", "Rh", "Rh", "Rh", "Rh", "Rh", "Rh"], "cartesian_positions_angstrom": [[-1.66, 7.771, -14.297], [2.026, 6.483, -14.297], [-2.835, 3.994, -14.277], [0.81, 2.757, -14.262], [0.842, 8.895, -14.233], [-0.454, 5.334, -14.232], [-4.195, 6.585, -14.22], [4.482, 7.667, -14.21], [-0.506, 11.464, -14.218], [3.242, 4.003, -14.192], [1.469, 10.779, -12.546], [-2.371, 5.877, -12.471], [1.369, 4.668, -12.455], [-0.989, 9.641, -12.43], [-1.057, 3.421, -12.418], [3.86, 5.805, -12.277], [2.721, 8.224, -12.232], [0.177, 1.049, -12.214], [-3.364, 8.337, -12.21], [0.121, 7.237, -12.183], [-0.626, 5.382, -11.023], [-2.752, 3.862, -10.72], [-1.621, 7.808, -10.563], [4.64, 7.615, -10.535], [1.52, 1.548, -10.371], [1.489, 7.712, -10.351], [-1.384, 10.803, -10.322], [1.0, 10.873, -10.312], [1.722, 4.633, -10.26], [-1.485, 6.192, -9.402], [-1.603, 2.97, -9.271], [1.535, 9.277, -9.27], [-1.564, 9.23, -9.267], [1.522, 3.079, -9.241], [-4.623, 6.193, -9.242], [4.622, 6.194, -9.231], [1.601, 6.198, -9.215], [-3.036, 6.124, -8.248], [-0.063, 3.086, -8.216], [0.002, 6.178, -8.197], [-0.021, 9.248, -8.174], [-3.076, 9.217, -8.166], [-0.005, 0.044, -8.144], [3.116, 6.178, -8.137], [3.071, 9.21, -8.123], [-0.021, 4.63, -7.115], [-3.059, 7.661, -7.111], [-3.068, 4.62, -7.09], [0.002, 7.704, -7.086], [-0.006, 10.79, -7.081], [3.081, 4.611, -7.08], [-0.002, 1.573, -7.066], [3.072, 7.692, -7.035], [1.53, 4.614, -6.006], [-4.609, 7.693, -6.003], [-4.617, 4.626, -5.998], [-1.538, 7.692, -5.996], [-1.538, 4.627, -5.993], [-1.541, 10.775, -5.985], [1.528, 7.695, -5.975], [-1.532, 1.551, -5.969], [-1.539, 3.092, -4.894], [-1.538, 6.16, -4.9], [-4.617, 6.16, -4.903], [1.542, 3.077, -4.909], [1.532, 6.15, -4.901], [1.538, 9.242, -4.901], [-1.54, 9.232, -4.902], [4.618, 6.16, -4.896], [0.0, 0.0, -3.81], [0.0, 3.079, -3.81], [-3.079, 3.079, -3.81], [-3.079, 6.157, -3.81], [3.079, 3.079, -3.81], [3.079, 6.157, -3.81], [0.0, 6.157, -3.81], [0.0, 9.236, -3.81], [0.0, 1.539, -2.721], [0.0, 4.618, -2.721], [-3.079, 4.618, -2.721], [-3.079, 7.696, -2.721], [3.079, 4.618, -2.721], [3.079, 7.696, -2.721], [0.0, 7.696, -2.721], [0.0, 10.775, -2.721], [1.539, 10.775, -1.633], [1.539, 1.539, -1.633], [4.618, 7.696, -1.633], [-1.539, 4.618, -1.633], [-1.539, 7.696, -1.633], [4.618, 4.618, -1.633], [1.539, 4.618, -1.633], [1.539, 7.696, -1.633], [-4.618, 6.157, -0.544], [1.539, 3.079, -0.544], [-1.539, 3.079, -0.544], [-1.539, 6.157, -0.544], [-1.539, 9.236, -0.544], [4.618, 6.157, -0.544], [1.539, 6.157, -0.544], [1.539, 9.236, -0.544], [-3.079, 3.079, 0.544], [-3.079, 6.157, 0.544], [0.0, 0.0, 0.544], [0.0, 3.079, 0.544], [0.0, 6.157, 0.544], [0.0, 9.236, 0.544], [3.079, 3.079, 0.544], [3.079, 6.157, 0.544], [-3.079, 4.618, 1.633], [-3.079, 7.696, 1.633], [0.0, 1.539, 1.633], [0.0, 4.618, 1.633], [0.0, 7.696, 1.633], [0.0, 10.775, 1.633], [3.079, 4.618, 1.633], [3.079, 7.696, 1.633], [4.618, 7.696, 2.721], [-1.539, 4.618, 2.721], [-4.618, 4.618, 2.721], [1.539, 1.539, 2.721], [1.539, 4.618, 2.721], [1.539, 7.696, 2.721], [-1.539, 7.696, 2.721], [4.618, 4.618, 2.721], [-1.539, 3.079, 3.81], [-1.539, 6.157, 3.81], [-4.618, 6.157, 3.81], [1.539, 3.079, 3.81], [1.539, 6.157, 3.81], [1.539, 9.236, 3.81], [-1.539, 9.236, 3.81], [4.618, 6.157, 3.81], [0.001, 0.002, 4.904], [0.0, 3.078, 4.908], [-3.078, 3.082, 4.896], [-3.078, 6.151, 4.9], [3.08, 3.075, 4.9], [3.081, 6.147, 4.896], [-0.002, 6.155, 4.902], [-0.002, 9.24, 4.905], [3.08, 7.693, 5.963], [-3.08, 7.689, 5.986], [3.088, 4.607, 5.996], [0.003, 10.782, 6.0], [-0.012, 7.694, 5.995], [-3.077, 4.617, 6.001], [0.001, 1.537, 6.003], [0.003, 4.62, 6.004], [1.555, 7.688, 7.049], [-1.56, 7.704, 7.089], [4.598, 7.691, 7.073], [-4.604, 7.678, 7.091], [1.552, 4.603, 7.09], [-1.54, 4.62, 7.098], [-4.619, 4.62, 7.1], [4.627, 4.63, 7.102], [1.543, 9.215, 8.144], [1.576, 6.147, 8.14], [-1.549, 3.077, 8.16], [-1.537, 9.247, 8.183], [1.562, 3.063, 8.181], [4.578, 6.166, 8.181], [-4.612, 6.144, 8.203], [-1.578, 6.154, 8.202], [0.022, 6.368, 9.126], [0.006, 2.753, 9.213], [0.028, 8.955, 9.248], [-3.096, 3.114, 9.249], [-0.032, 0.235, 9.262], [3.091, 3.167, 9.309], [3.073, 6.223, 9.402], [-3.11, 6.223, 9.418], [2.361, 4.645, 11.074], [3.453, 7.933, 11.085], [-3.41, 4.529, 11.091], [-2.51, 8.017, 11.128], [0.708, 7.024, 11.15], [4.922, 5.704, 11.263], [-4.999, 6.999, 11.268], [-0.217, 3.39, 11.377], [-0.064, 9.559, 11.432], [-1.308, 5.696, 11.497], [1.763, 2.677, 13.034], [1.791, 8.82, 13.071], [-2.036, 10.056, 13.06], [-0.796, 1.43, 13.064], [0.616, 11.398, 13.101], [2.902, 6.351, 13.138], [-3.112, 6.345, 13.137], [0.504, 5.205, 13.131], [-0.72, 7.697, 13.256], [-2.041, 3.815, 13.282], [-3.808, 4.522, 15.042], [1.124, 7.005, 15.034], [-0.104, 3.285, 14.968], [4.805, 5.751, 14.976], [-2.594, 8.241, 15.007], [-5.033, 7.003, 14.985], [-0.109, 9.485, 14.972], [-1.339, 5.764, 15.042], [3.575, 8.191, 15.023], [2.341, 4.526, 14.998], [0.488, 11.32, 16.886], [-0.743, 7.628, 16.89], [-1.948, 3.901, 16.877], [2.967, 6.354, 16.886], [1.738, 2.678, 16.888], [-3.194, 6.399, 16.89], [1.715, 8.84, 16.895], [0.512, 5.137, 16.884], [-0.717, 1.44, 16.873], [-1.96, 10.072, 16.881], [-3.806, 4.529, 18.739], [1.123, 6.986, 18.77], [-0.116, 3.282, 18.747], [4.806, 5.777, 18.755], [-2.575, 8.236, 18.797], [-5.031, 6.991, 18.777], [-0.128, 9.474, 18.761], [-1.336, 5.744, 18.743], [3.579, 8.224, 18.775], [2.342, 4.529, 18.74]]}, "structure_relaxed_in_r2scan": {"lattice_angstrom": [[6.157, 6.157, 0.0], [-6.157, 6.157, 0.0], [2.108, 3.536, 34.823]], "species": ["Ti", "Ti", "Ti", "Ti", "Rh", "Rh", "Rh", "Rh", "Ti", "Rh", "Rh", "Rh", "Rh", "Rh", "Rh", "Rh", "Rh", "Rh", "Rh", "Rh", "Si", "Ti", "Si", "Si", "Si", "Si", "Si", "Si", "Si", "C", "C", "C", "C", "C", "C", "C", "C", "Si", "Si", "Si", "Si", "Si", "Si", "Si", "Si", "C", "C", "C", "C", "C", "C", "C", "C", "Si", "Si", "Si", "Si", "Si", "Si", "Si", "Si", "C", "C", "C", "C", "C", "C", "C", "C", "Si", "Si", "Si", "Si", "Si", "Si", "Si", "Si", "C", "C", "C", "C", "C", "C", "C", "C", "Si", "Si", "Si", "Si", "Si", "Si", "Si", "Si", "C", "C", "C", "C", "C", "C", "C", "C", "Si", "Si", "Si", "Si", "Si", "Si", "Si", "Si", "C", "C", "C", "C", "C", "C", "C", "C", "Si", "Si", "Si", "Si", "Si", "Si", "Si", "Si", "C", "C", "C", "C", "C", "C", "C", "C", "Si", "Si", "Si", "Si", "Si", "Si", "Si", "Si", "C", "C", "C", "C", "C", "C", "C", "C", "Si", "Si", "Si", "Si", "Si", "Si", "Si", "Si", "C", "C", "C", "C", "C", "C", "C", "C", "Si", "Si", "Si", "Si", "Si", "Si", "Si", "Si", "Rh", "Rh", "Rh", "Rh", "Rh", "Rh", "Rh", "Rh", "Rh", "Si", "Ti", "Rh", "Rh", "Rh", "Ti", "Ti", "Rh", "Rh", "Ti", "Ti", "Rh", "Rh", "Rh", "Rh", "Rh", "Rh", "Rh", "Rh", "Rh", "Rh", "Ti", "Ti", "Ti", "Ti", "Ti", "Rh", "Rh", "Rh", "Rh", "Rh", "Rh", "Rh", "Rh", "Rh", "Rh", "Rh", "Rh", "Rh", "Rh", "Rh"], "cartesian_positions_angstrom": [[-1.645, 7.809, -14.3], [2.025, 6.512, -14.277], [-2.825, 4.033, -14.273], [0.81, 2.8, -14.259], [0.856, 8.904, -14.214], [-0.434, 5.362, -14.216], [-4.184, 6.668, -14.184], [4.485, 7.712, -14.207], [-0.5, 11.478, -14.196], [3.264, 4.057, -14.184], [1.486, 10.82, -12.566], [-2.355, 5.929, -12.48], [1.39, 4.68, -12.438], [-0.979, 9.671, -12.417], [-1.066, 3.463, -12.409], [3.899, 5.866, -12.305], [2.714, 8.26, -12.258], [0.174, 1.084, -12.235], [-3.347, 8.413, -12.187], [0.137, 7.251, -12.191], [-0.637, 5.427, -11.014], [-2.72, 3.848, -10.71], [-1.607, 7.803, -10.543], [4.68, 7.629, -10.518], [1.511, 1.546, -10.379], [1.497, 7.717, -10.358], [-1.398, 10.787, -10.33], [1.026, 10.866, -10.318], [1.661, 4.637, -10.238], [-1.48, 6.21, -9.375], [-1.592, 2.968, -9.244], [1.534, 9.273, -9.262], [-1.561, 9.23, -9.248], [1.525, 3.077, -9.233], [-4.625, 6.19, -9.243], [4.619, 6.185, -9.239], [1.6, 6.204, -9.207], [-3.039, 6.121, -8.24], [-0.055, 3.083, -8.196], [0.003, 6.177, -8.178], [-0.018, 9.244, -8.161], [-3.077, 9.215, -8.157], [-0.003, 0.045, -8.144], [3.114, 6.174, -8.132], [3.075, 9.203, -8.119], [-0.015, 4.626, -7.1], [-3.061, 7.662, -7.105], [-3.073, 4.614, -7.09], [0.001, 7.703, -7.077], [-0.006, 10.792, -7.082], [3.088, 4.611, -7.075], [0.002, 1.567, -7.059], [3.069, 7.687, -7.029], [1.538, 4.616, -6.001], [-4.604, 7.691, -5.998], [-4.618, 4.623, -5.996], [-1.541, 7.689, -5.992], [-1.541, 4.624, -5.995], [-1.538, 10.775, -5.98], [1.528, 7.694, -5.972], [-1.534, 1.552, -5.971], [-1.538, 3.091, -4.894], [-1.538, 6.155, -4.898], [-4.617, 6.157, -4.901], [1.542, 3.078, -4.908], [1.533, 6.151, -4.898], [1.539, 9.24, -4.899], [-1.54, 9.231, -4.9], [4.618, 6.163, -4.895], [0.0, 0.0, -3.81], [0.0, 3.079, -3.81], [-3.079, 3.079, -3.81], [-3.079, 6.157, -3.81], [3.079, 3.079, -3.81], [3.079, 6.157, -3.81], [0.0, 6.157, -3.81], [0.0, 9.236, -3.81], [0.0, 1.539, -2.721], [0.0, 4.618, -2.721], [-3.079, 4.618, -2.721], [-3.079, 7.696, -2.721], [3.079, 4.618, -2.721], [3.079, 7.696, -2.721], [0.0, 7.696, -2.721], [0.0, 10.775, -2.721], [1.539, 10.775, -1.633], [1.539, 1.539, -1.633], [4.618, 7.696, -1.633], [-1.539, 4.618, -1.633], [-1.539, 7.696, -1.633], [4.618, 4.618, -1.633], [1.539, 4.618, -1.633], [1.539, 7.696, -1.633], [-4.618, 6.157, -0.544], [1.539, 3.079, -0.544], [-1.539, 3.079, -0.544], [-1.539, 6.157, -0.544], [-1.539, 9.236, -0.544], [4.618, 6.157, -0.544], [1.539, 6.157, -0.544], [1.539, 9.236, -0.544], [-3.079, 3.079, 0.544], [-3.079, 6.157, 0.544], [0.0, 0.0, 0.544], [0.0, 3.079, 0.544], [0.0, 6.157, 0.544], [0.0, 9.236, 0.544], [3.079, 3.079, 0.544], [3.079, 6.157, 0.544], [-3.079, 4.618, 1.633], [-3.079, 7.696, 1.633], [0.0, 1.539, 1.633], [0.0, 4.618, 1.633], [0.0, 7.696, 1.633], [0.0, 10.775, 1.633], [3.079, 4.618, 1.633], [3.079, 7.696, 1.633], [4.618, 7.696, 2.721], [-1.539, 4.618, 2.721], [-4.618, 4.618, 2.721], [1.539, 1.539, 2.721], [1.539, 4.618, 2.721], [1.539, 7.696, 2.721], [-1.539, 7.696, 2.721], [4.618, 4.618, 2.721], [-1.539, 3.079, 3.81], [-1.539, 6.157, 3.81], [-4.618, 6.157, 3.81], [1.539, 3.079, 3.81], [1.539, 6.157, 3.81], [1.539, 9.236, 3.81], [-1.539, 9.236, 3.81], [4.618, 6.157, 3.81], [0.001, -0.001, 4.898], [-0.0, 3.077, 4.901], [-3.079, 3.086, 4.892], [-3.08, 6.145, 4.895], [3.081, 3.075, 4.898], [3.081, 6.151, 4.891], [-0.001, 6.161, 4.896], [-0.001, 9.239, 4.902], [3.08, 7.698, 5.961], [-3.082, 7.683, 5.981], [3.097, 4.612, 5.985], [0.006, 10.784, 5.993], [-0.011, 7.694, 5.992], [-3.082, 4.616, 5.999], [0.001, 1.537, 5.993], [0.002, 4.622, 5.987], [1.555, 7.688, 7.042], [-1.559, 7.708, 7.078], [4.6, 7.694, 7.058], [-4.613, 7.681, 7.078], [1.557, 4.604, 7.058], [-1.538, 4.623, 7.076], [-4.624, 4.614, 7.094], [4.632, 4.631, 7.092], [1.546, 9.212, 8.137], [1.58, 6.138, 8.126], [-1.549, 3.079, 8.144], [-1.53, 9.249, 8.17], [1.559, 3.075, 8.159], [4.579, 6.179, 8.17], [-4.63, 6.15, 8.195], [-1.574, 6.153, 8.182], [0.021, 6.318, 9.132], [0.01, 2.889, 9.206], [0.028, 9.001, 9.242], [-3.1, 3.136, 9.259], [-0.051, 0.106, 9.29], [3.097, 3.141, 9.304], [3.078, 6.23, 9.406], [-3.107, 6.23, 9.392], [2.28, 4.64, 11.027], [3.482, 7.974, 11.094], [-3.455, 4.58, 11.083], [-2.563, 7.97, 11.108], [0.678, 7.019, 11.14], [4.872, 5.712, 11.264], [-5.044, 7.041, 11.215], [-0.22, 3.39, 11.369], [-0.125, 9.554, 11.425], [-1.375, 5.734, 11.509], [1.712, 2.669, 13.062], [1.768, 8.843, 12.998], [-2.138, 10.058, 12.994], [-0.806, 1.433, 13.038], [0.597, 11.4, 13.079], [2.813, 6.368, 13.127], [-3.191, 6.374, 13.149], [0.438, 5.196, 13.109], [-0.776, 7.706, 13.259], [-2.071, 3.824, 13.278], [-3.865, 4.52, 14.998], [1.076, 7.018, 14.98], [-0.149, 3.289, 14.949], [4.758, 5.757, 14.916], [-2.637, 8.256, 14.983], [-5.095, 6.995, 14.972], [-0.158, 9.506, 14.914], [-1.382, 5.772, 14.999], [3.525, 8.191, 14.97], [2.307, 4.539, 14.974], [0.436, 11.314, 16.857], [-0.802, 7.642, 16.859], [-2.0, 3.908, 16.841], [2.928, 6.377, 16.856], [1.689, 2.686, 16.863], [-3.24, 6.4, 16.846], [1.666, 8.843, 16.852], [0.464, 5.144, 16.84], [-0.774, 1.436, 16.837], [-2.001, 10.083, 16.845], [-3.849, 4.531, 18.701], [1.079, 6.986, 18.73], [-0.158, 3.287, 18.71], [4.749, 5.783, 18.722], [-2.619, 8.248, 18.766], [-5.075, 6.998, 18.734], [-0.169, 9.471, 18.736], [-1.388, 5.762, 18.7], [3.534, 8.238, 18.733], [2.295, 4.526, 18.707]]}}], "notes_on_the_results": {"notes": ["the search could add or remove atoms at the chemical potentials given, as if from a reservoir, and the interface energy includes what that gained; had the two crystals been their only source, with pure elements left over, the same cells would give 2.11 J/m², or less if those elements reacted in turn"]}, "run_times": ["structure search with the learned potential PET-MAD, 2 runs (179 to 223 atoms): 1,505 to 1,742 s each on 16 vCPUs (AMD EPYC).", "r²SCAN relaxation in our DFT code (223 atoms): 913 s on 16 vCPUs (AMD EPYC).", "r²SCAN single point in our DFT code (223 atoms): 1,266 s on 16 vCPUs (AMD EPYC)."]}